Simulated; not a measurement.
{"formula": "La8PTe4S3", "space_group": "R-3m", "property": "orbital make-up of the electronic states", "method": {"name": "r²SCAN+rVV10, with Löwdin's projections of the states", "program": "our DFT code", "known_error": "In our tests on 61 crystals, our DFT code and VASP agreed within 0.05 eV on a centre and 1 point on a share nine times in ten, but another choice of orbitals often changes a share by 10 to 60% of itself, and typically moves a centre by 0.1 eV, or by 0.3 for an early metal's d and 0.7 for a metal's p."}, "notes": ["Our DFT code projects the states on free atoms' orbitals, made orthogonal by Löwdin's method, and our own script averages over energy, so counts and shares are approximate.", "A shell's centre is the mean energy of the middle 80% of its filled states, over all its element's atoms, and its marks are the means around their 10% and 90% points. Its count includes its share of the bonds, so a formally empty shell has one too.", "Energies are from the Fermi level, and states are counted down to −12 eV, or −17 for La 5d, P 3p, Te 5s, Te 5p and S 3p. A shell may have gaps between its marks, so its centre is a mean and needn't be a level. Weight in a distant band can pull a mark far out, and the centre too.", "Densities of states are of both spins, and are converged to about 5%, except beside narrow peaks and in dips. Those at the Fermi level are averaged over about 0.1 eV, so beside a steep edge they take in its tail.", "The rest of the states lies in shells that aren't named, such as most elements' outer s, or in no orbital, as between the atoms. Most metals' empty p shells aren't projected on, so their neighbours' counts and shares take in part of that weight.", "The d shell of La is wide enough to take in part of the neighbours' states, so its weight in the filled states and at the Fermi level can be too high.", "The f shell of La is empty in the free atom, so its count is mixed in from other states, and its weight in the filled states and at the Fermi level depends much on the projection.", "These states are calculated without spin–orbit coupling, which would split Te 5p."], "values": {"filled_shells": {"La 5d": {"electrons_per_atom": 2.1, "centre_eV": null, "lower_mark_eV": null, "upper_mark_eV": -0.3}, "La 4f": {"electrons_per_atom": 0.2, "centre_eV": -2.3, "lower_mark_eV": -4.9, "upper_mark_eV": -0.2}, "P 3p": {"electrons_per_atom": 3.7, "centre_eV": -2.82, "lower_mark_eV": -3.7, "upper_mark_eV": -2.4}, "Te 5s": {"electrons_per_atom": 1.6, "centre_eV": -11.91, "lower_mark_eV": -12.1, "upper_mark_eV": -11.8}, "Te 5p": {"electrons_per_atom": 4.4, "centre_eV": -3.58, "lower_mark_eV": -4.6, "upper_mark_eV": -2.7}, "S 3p": {"electrons_per_atom": 4.5, "centre_eV": -4.68, "lower_mark_eV": -5.2, "upper_mark_eV": -3.7}}, "states_at_the_fermi_level_per_eV_per_atom": 0.35, "mean_states_per_eV_per_atom_in_ranges_from_the_fermi_level": {"−1.5 to 0 eV": 0.29, "−0.3 to 0 eV": 0.41, "0 to 0.3 eV": 0.32, "0 to 1.5 eV": 0.97}, "shares_at_the_fermi_level_percent": {"La 5d": 74, "La 4f": 14, "Te 5p": 4, "S 3p": 2, "P 3p": 1, "the rest": 5}, "states_at_the_fermi_level_per_eV_per_atom_of_its_element": {"La 5d": 0.51, "La 4f": 0.098, "P 3p": 0.044, "Te 5s": 0.002, "Te 5p": 0.051, "S 3p": 0.03}}, "structure": {"cell": {"a": 8.639, "c": 21.993}, "sites": [["La", "6c", 0, 0, 0.2628], ["La", "18h", 0.1657, 0.8343, 0.0707], ["P", "3a", 0, 0, 0], ["Te", "3b", 0, 0, 0.5], ["Te", "9d", 0.5, 0, 0.5], ["S", "9e", 0.5, 0, 0]], "relaxed_in": "r²SCAN+rVV10", "starting_structure": "a calculated one from the Alexandria database"}, "ground_state": {"method": "r²SCAN+rVV10", "program": "our DFT code", "energy_above_hull_meV_per_atom": 0, "magnetic_order": "none"}, "notes_on_the_results": {"notes": ["Part of La 5d lies far down, among the s bands, which pull its lower mark down to −8.6 eV, and can pull its centre too, which comes out at −3.02 eV, so neither is given as a value.", "Within 1.5 eV of the Fermi level the density of states, per eV and atom and averaged over about 0.1 eV, is highest (3.28) at the upper end of that range. Within 1.5 eV of the Fermi level it is lowest (0.014) at the lower end of that range."]}, "run_times": {"this_property": ["Our DFT code, r²SCAN+rVV10 single point with density of states (16 atoms, 5×5×5 k-mesh, 10×10×10 k-mesh for the density of states): 51 s on 16 vCPUs (AMD EPYC)."]}}